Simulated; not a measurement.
{"formula": "Ti2TaO6", "space_group": "P4_2nm", "property": "a calculation that gave no result", "of": {"calculation": "magnetocrystalline anisotropy", "settings": {"functional": "r2SCAN", "self-consistent": true}}, "method": {"name": "magnetocrystalline anisotropy, for the crystal as relaxed in r²SCAN+U (U = 1.4 eV on Ti)", "program": "dft"}, "notes": ["The remaining notes are on the crystal's structure and ground state.", "r²SCAN+U can choose the wrong magnetic order, or give one to a crystal that really has none.", "A U can give moments to a compound with one d electron that really has none, as it does the metal SrVO₃, and VO₂, whose ions really pair.", "With a U, an order of the d orbitals can distort a crystal far more than it really does."], "structure": {"cell": {"a": 4.681, "c": 9.096}, "sites": [["Ti", "2a", 0, 0, 0], ["Ti", "2a", 0, 0, 0.3291], ["Ta", "2a", 0, 0, 0.6608], ["O", "4c", 0.1939, 0.1939, 0.8297], ["O", "4c", 0.1995, 0.1995, 0.155], ["O", "4c", 0.2028, 0.2028, 0.503]], "relaxed_in": "r²SCAN+U (U = 1.4 eV on Ti)", "starting_structure": "a guess, made by putting other elements into another crystal's structure, and relaxing or resizing it with learned potentials"}, "ground_state": {"method": "r²SCAN+U", "program": "dft", "energy_above_hull_meV_per_atom": 2, "magnetic_order": "antiferromagnetic", "kind_of_order_is_decided_in_this_method": false}, "notes_on_the_results": {"notes": ["The anisotropy is not settled, since with spin–orbit coupling it is left with under 0.1 eV of gap. The finest k-mesh has 64 points, with a smearing of 0.05 eV.", "The remaining notes are on the crystal's structure and ground state.", "The crystal's relaxation began in space group P4_2/mnm with 18 atoms in the primitive cell, and didn't keep that symmetry.", "Against the structure on which the magnetic orders were first compared, the lowest one's relaxation shifts atoms by up to 0.07 Å."]}, "run_times": {"this_calculation": ["r²SCAN single point with force-theorem magnetic anisotropy, stopped by an error (18 atoms, 64 k-points, spin-polarised): 31 s on 16 vCPUs (AMD EPYC).", "r²SCAN single point (18 atoms, 64 k-points, spin-polarised): 46 s on 4 vCPUs (AMD EPYC).", "pymatgen, Ewald sums of magnetic dipoles: 1 s on 4 vCPUs (Intel Xeon).", "r²SCAN+SOC single point (18 atoms, 64 k-points): 63 s on 16 vCPUs (AMD EPYC).", "Together these used 28 vCPU-minutes."]}}